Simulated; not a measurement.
{"material": "amorphous Ta₄₇Ti₂₁W₁₆Zr₁₆ oxide", "family": "optical oxide films and glasses", "design": {"base": "Ta", "second": "Zr", "second_percent": 16, "third": "W", "third_percent": 16, "fourth": "Ti", "fourth_percent": 21}, "nominal_atomic_percent": {"O": 70.54, "Ta": 13.84, "Ti": 6.19, "W": 4.71, "Zr": 4.71}, "method": "One cell of this glass, which learned potentials quenched from the melt and DFT then relaxed. One cell's values scatter about the glass's. Springs kept the hot anions from pairing. So fast a quench leaves more disorder than a real glass has, and the composition may really crystallise or unmix. VASP then calculated the cells in r²SCAN+rVV10 at one k-point, without spin. A cell counts as relaxed if no force is over 0.15 eV/Å. A learned potential proposes how the ions follow a strain or a field, and directions in which it slides are pinned. That can leave one cell's modulus a fifth too high. The moduli are Voigt's averages, an upper bound. Neighbours are counted within 1.32 times the cation's usual distance to its three nearest anions, and their means are over the cations. The mean bond length averages each kind of bond's median. The formation energy is from the elements' crystals and molecules, whose runs had their own cutoff and k-meshes, with no correction. The electrons' responses are plain r²SCAN's. The spectrum is of independent electrons on a finer mesh, with the empty bands raised by HSE06's shift. Tauc's line is fitted where α is 30,000 to 200,000 per cm, and no gap is given where it ends well below the cells' lowest transitions. The index is at 633 nm, from ε∞ in a finite field, with that spectrum's dispersion.", "check_against_measurements": {"summary": "Against measurements on dense films and bulk glasses of oxides and oxynitrides, this method's mean error, and its root-mean-square error in a change, were: density 1% low and 5% (45 cases); Young's modulus 18% low and 21% (29 cases); index 1% high and 3% (34 cases); dielectric constant κ 3% low and 37% (76 cases); Tauc gap 13% low and 23% (31 cases, and 1 with no value). Over amorphous materials of all sorts, they were 1% high and 2% for 50 bond lengths, and 1% high and 13% for 53 coordination numbers. No formation energy or thermal conductivity was compared.", "properties": {"density": {"bar": "met", "least_change_taken_as_resolved": "12%"}, "Young's modulus": {"bar": "missed, with an error in a change of 21% (23% among films), against a bar of 11% and 64% for predicting no change", "least_change_taken_as_resolved": "26%"}, "refractive index": {"bar": "missed, with an error in a change of 4.1% among films, against a bar of 3.5% and 19% for predicting no change", "least_change_taken_as_resolved": "7%"}, "dielectric constant κ": {"bar": "missed, with an error in a change of 37% (45% among films), against a bar of 15% and 90% for predicting no change", "least_change_taken_as_resolved": "57%"}, "Tauc gap": {"bar": "missed, with an error in a change of 23%, against a bar of 9% and 39% for predicting no change", "least_change_taken_as_resolved": "26%"}, "mean bond length": {"bar": "missed, with an error in a change of 2.7% among films, against a bar of 2% and 22% for predicting no change", "least_change_taken_as_resolved": "4%"}, "mean coordination number": {"bar": "missed, with an error in a change of 13% (15% among films), against a bar of 10% and 69% for predicting no change", "least_change_taken_as_resolved": "17%"}}}, "atoms_in_the_cell": {"O": 72, "Ta": 14, "Ti": 6, "W": 5, "Zr": 5}, "density_g_per_cm3": 6.8, "youngs_modulus_gpa": 117.227, "mean_coordination": 5.933, "mean_bond_length_angstrom": 1.989, "formation_energy_ev_per_atom": -3.009, "static_dielectric_constant": 21.728, "refractive_index": 2.222, "tauc_gap_ev": 3.912, "bulk_modulus_gpa": 86.984, "shear_modulus_gpa": 45.957, "electronic_dielectric_constant": 4.691, "hse06_gap_between_levels_at_gamma_ev": 4.038, "failures": [], "structure_from_the_learned_potential": {"cubic_cell_side_angstrom": 11.218, "positions_angstrom": {"O": [[8.188, 10.275, 2.078], [6.621, 2.764, 1.552], [9.173, 6.46, 1.514], [11.137, 1.788, 9.898], [0.208, 4.143, 10.937], [8.663, 2.127, 6.814], [0.754, 9.406, 9.228], [2.735, 5.858, 3.508], [0.736, 6.9, 4.823], [9.752, 4.471, 3.166], [9.718, 5.861, 10.472], [8.66, 2.58, 9.876], [2.733, 10.726, 2.309], [3.801, 8.9, 8.228], [8.571, 8.685, 11.072], [8.87, 3.598, 1.127], [6.394, 6.291, 4.757], [1.166, 0.916, 4.53], [2.969, 4.931, 0.546], [0.575, 5.381, 2.278], [2.192, 9.03, 4.164], [7.011, 8.559, 3.841], [10.95, 6.828, 7.898], [4.37, 1.369, 1.246], [4.468, 7.473, 3.112], [4.284, 0.3, 10.071], [7.618, 0.632, 8.483], [5.156, 0.429, 7.604], [6.222, 9.602, 9.934], [9.425, 10.54, 4.489], [4.522, 8.467, 5.473], [6.674, 7.619, 1.088], [6.284, 9.281, 7.216], [1.522, 6.681, 10.269], [2.64, 2.643, 6.878], [2.672, 2.84, 9.944], [8.616, 1.708, 3.322], [7.894, 4.816, 7.405], [4.315, 6.672, 9.916], [8.931, 7.973, 6.05], [5.267, 9.923, 1.162], [5.943, 2.317, 9.913], [0.266, 9.316, 6.584], [7.4, 7.156, 9.35], [4.028, 3.513, 2.687], [6.947, 5.277, 2.558], [0.232, 8.608, 0.677], [6.199, 0.43, 3.006], [10.547, 3.183, 5.223], [3.12, 10.769, 5.87], [10.079, 5.621, 5.67], [2.918, 9.16, 11.156], [2.141, 0.271, 8.281], [1.263, 4.472, 6.104], [1.804, 4.967, 8.586], [6.211, 2.912, 3.937], [4.222, 4.496, 5.649], [10.32, 3.656, 8.032], [3.848, 1.16, 3.999], [7.055, 5.022, 10.894], [7.924, 4.123, 4.983], [1.887, 0.59, 0.022], [1.416, 2.785, 1.47], [10.053, 11.071, 8.536], [2.869, 6.585, 6.377], [7.226, 0.331, 11.184], [0.112, 1.344, 7.057], [5.958, 2.806, 6.791], [4.101, 4.568, 8.324], [1.411, 3.574, 3.901], [7.052, 0.155, 5.315], [5.946, 6.663, 7.168]], "Ta": [[2.453, 4.377, 2.348], [7.84, 3.69, 2.998], [6.92, 1.264, 6.816], [9.648, 1.716, 8.513], [4.423, 9.831, 6.825], [7.137, 9.706, 0.549], [10.754, 7.558, 6.22], [10.253, 4.975, 1.205], [3.697, 10.844, 0.716], [7.221, 3.188, 10.993], [3.004, 7.447, 4.544], [6.248, 7.095, 2.946], [8.109, 6.797, 11.032], [0.964, 2.407, 5.694]], "Ti": [[6.159, 0.318, 9.723], [9.191, 4.158, 6.377], [2.482, 10.971, 4.127], [3.108, 5.385, 9.993], [0.086, 4.938, 4.277], [0.463, 10.67, 7.813]], "W": [[5.084, 1.851, 2.903], [8.112, 0.032, 3.645], [1.306, 2.247, 10.969], [2.954, 4.803, 6.868], [1.351, 8.46, 10.624]], "Zr": [[3.504, 1.563, 8.446], [6.951, 7.979, 5.825], [11.088, 5.166, 9.1], [6.267, 4.786, 6.202], [5.601, 7.795, 8.843]]}}, "structure_relaxed_by_dft": {"cubic_cell_side_angstrom": 10.93, "positions_angstrom": {"O": [[8.463, 10.109, 1.809], [6.446, 2.554, 1.764], [8.608, 6.324, 1.757], [10.532, 1.68, 9.851], [0.107, 4.025, 10.721], [8.412, 2.06, 6.547], [0.635, 9.126, 9.069], [2.837, 5.744, 3.436], [0.429, 6.788, 4.526], [9.444, 4.373, 3.208], [9.619, 6.026, 10.471], [8.124, 2.56, 9.568], [2.224, 10.763, 1.854], [3.446, 8.44, 7.943], [8.267, 8.773, 10.676], [8.673, 3.385, 1.223], [6.953, 6.449, 4.823], [1.292, 0.788, 4.564], [3.047, 4.614, 0.682], [0.586, 5.147, 2.229], [2.435, 8.539, 2.957], [7.346, 8.626, 3.663], [10.592, 6.785, 7.811], [4.277, 1.308, 1.155], [4.927, 7.113, 3.188], [4.276, 0.4, 9.455], [7.24, 0.685, 8.005], [4.852, 0.618, 6.895], [5.856, 9.108, 9.925], [9.786, 10.033, 4.188], [4.72, 8.645, 5.19], [6.552, 7.656, 1.15], [5.787, 9.34, 7.449], [1.404, 6.37, 10.266], [2.658, 2.764, 6.692], [2.474, 2.975, 9.541], [8.444, 1.426, 3.489], [7.686, 4.774, 7.397], [4.171, 6.438, 9.94], [8.65, 8.114, 6.173], [4.845, 9.671, 1.147], [5.329, 2.864, 9.782], [0.239, 9.146, 6.398], [7.102, 6.878, 9.106], [3.988, 3.074, 2.962], [6.672, 4.85, 2.791], [0.138, 8.462, 0.88], [6.275, 0.064, 2.519], [10.292, 3.109, 5.19], [2.522, 9.3, 5.229], [9.661, 5.538, 5.614], [2.796, 8.853, 10.818], [2.303, 10.835, 7.375], [1.172, 4.545, 5.923], [1.797, 5.117, 8.289], [6.082, 2.023, 4.341], [4.214, 4.56, 5.474], [10.035, 3.595, 7.952], [3.885, 0.387, 3.773], [6.957, 4.983, 10.855], [7.594, 3.876, 4.992], [1.842, 0.556, 10.379], [1.473, 2.519, 1.392], [9.63, 10.686, 8.311], [2.783, 6.648, 6.023], [6.799, 0.348, 10.62], [0.101, 1.356, 7.071], [5.732, 2.914, 6.935], [4.071, 4.545, 8.081], [1.41, 3.411, 3.88], [7.127, 10.599, 5.263], [5.675, 6.789, 6.875]], "Ta": [[2.523, 4.176, 2.467], [7.788, 3.271, 3.135], [6.618, 1.364, 6.209], [9.233, 1.566, 8.32], [3.749, 9.745, 6.711], [6.787, 9.744, 0.79], [10.355, 7.434, 6.088], [9.89, 4.889, 1.269], [3.453, 10.657, 0.403], [6.865, 3.174, 10.809], [3.313, 7.529, 4.194], [6.744, 6.735, 2.923], [7.908, 6.963, 10.764], [1.017, 2.311, 5.618]], "Ti": [[5.955, 10.68, 8.992], [8.958, 4.017, 6.377], [2.227, 10.395, 3.634], [3.023, 5.149, 9.86], [0.072, 4.934, 4.266], [0.473, 10.379, 7.635]], "W": [[5.041, 1.456, 2.838], [8.249, 10.477, 3.578], [1.171, 2.224, 10.594], [2.843, 4.928, 6.604], [1.178, 8.177, 10.484]], "Zr": [[4.127, 2.308, 8.191], [6.714, 8.373, 5.731], [10.799, 5.157, 8.953], [6.161, 4.962, 6.157], [5.261, 7.565, 8.687]]}}, "run_times": ["melt and quench on the learned potential PET-MAD-S 1.6 (with VASP's single points, to correct its pressure), 6 runs (99 to 102 atoms): 11,338 to 16,086 s each on 4 vCPUs (AMD EPYC).", "r²SCAN+rVV10 relaxation in VASP, 6 runs (99 to 102 atoms): 1,012 to 3,284 s each on 16 vCPUs (AMD EPYC, Intel Xeon).", "r²SCAN response to a field in VASP, 4 runs (99 to 102 atoms): 1,639 to 3,235 s each on 16 vCPUs (AMD EPYC, Intel Xeon).", "r²SCAN+rVV10 force constants in VASP, 4 runs (99 to 102 atoms): 708 to 1,218 s each on 16 vCPUs (AMD EPYC, Intel Xeon).", "r²SCAN+rVV10 elastic constants in VASP, 5 runs (99 to 102 atoms): 984 to 1,496 s each on 16 vCPUs (AMD EPYC, Intel Xeon).", "HSE06 levels in VASP, 4 runs (99 to 102 atoms): 236 to 383 s each on 16 vCPUs (AMD EPYC, Intel Xeon).", "r²SCAN optical spectrum in VASP, 4 runs (99 to 102 atoms): 712 to 1,034 s each on 16 vCPUs (AMD EPYC, Intel Xeon).", "r²SCAN response to a field in VASP (again, by damped steps, as the Born charges had missed their sum rule), 2 runs (99 to 102 atoms): 3,385 to 6,662 s each on 16 vCPUs (AMD EPYC).", "r²SCAN+rVV10 elastic constants in VASP, with no result: 1,484 s on 16 vCPUs (AMD EPYC)."]}